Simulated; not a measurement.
{"formula": "TaNb3Ga2", "space_group": "Cmmm", "property": "orbital make-up of the electronic states", "method": {"name": "r²SCAN, with Löwdin's projections of the states", "program": "our DFT code", "known_error": "In our tests on 61 crystals, our DFT code and VASP agreed within 0.05 eV on a centre and 1 point on a share nine times in ten, but another choice of orbitals often changes a share by 10 to 60% of itself, and typically moves a centre by 0.1 eV, or by 0.3 for an early metal's d and 0.7 for a metal's p."}, "notes": ["Our DFT code projects the states on free atoms' orbitals, made orthogonal by Löwdin's method, and our own script averages over energy, so counts and shares are approximate.", "A shell's centre is the mean energy of the middle 80% of its filled states, over all its element's atoms, and its marks are the means around their 10% and 90% points. Its count includes its share of the bonds, so a formally empty shell has one too.", "Energies are from the Fermi level, and states are counted down to −17 eV. A shell may have gaps between its marks, so its centre is a mean and needn't be a level. Weight in a distant band can pull a mark far out, and the centre too.", "Densities of states are of both spins, and are converged to about 5%, except beside narrow peaks and in dips. Those at the Fermi level are averaged over about 0.1 eV, so beside a steep edge they take in its tail.", "The rest of the states lies in shells that aren't named, such as most elements' outer s, or in no orbital, as between the atoms. Most metals' empty p shells aren't projected on, so their neighbours' counts and shares take in part of that weight.", "These states are calculated without spin–orbit coupling, which would split Ta 5d."], "values": {"filled_shells": {"Ta 5d": {"electrons_per_atom": 4.0, "centre_eV": -2.0, "lower_mark_eV": -4.4, "upper_mark_eV": -0.6}, "Nb 4d": {"electrons_per_atom": 4.3, "centre_eV": -2.16, "lower_mark_eV": -5.0, "upper_mark_eV": -0.5}, "Ga 4s": {"electrons_per_atom": 1.0, "centre_eV": -7.24, "lower_mark_eV": -8.6, "upper_mark_eV": -4.4}, "Ga 4p": {"electrons_per_atom": 2.3, "centre_eV": -2.91, "lower_mark_eV": -5.7, "upper_mark_eV": -0.9}}, "states_at_the_fermi_level_per_eV_per_atom": 0.52, "mean_states_per_eV_per_atom_in_ranges_from_the_fermi_level": {"−1.5 to 0 eV": 0.79, "−0.3 to 0 eV": 0.6, "0 to 0.3 eV": 0.54, "0 to 1.5 eV": 0.67}, "shares_at_the_fermi_level_percent": {"Nb 4d": 68, "Ta 5d": 15, "Ga 4p": 10, "Ga 4s": 1, "the rest": 6}, "states_at_the_fermi_level_per_eV_per_atom_of_its_element": {"Ta 5d": 0.48, "Nb 4d": 0.71, "Ga 4s": 0.016, "Ga 4p": 0.15}}, "structure": {"cell": {"a": 4.262, "b": 13.089, "c": 3.637}, "sites": [["Ta", "2a", 0, 0, 0], ["Nb", "2c", 0.5, 0, 0.5], ["Nb", "4j", 0, 0.1746, 0.5], ["Ga", "4i", 0, 0.3424, 0]], "relaxed_in": "r²SCAN", "starting_structure": "a calculated one from the Alexandria database"}, "ground_state": {"method": "r²SCAN", "program": "our DFT code", "energy_above_hull_meV_per_atom": 95, "magnetic_order": "none"}, "notes_on_the_results": {"notes": ["Within 1.5 eV of the Fermi level the density of states, per eV and atom and averaged over about 0.1 eV, is highest (1.12) at −1.40 eV. Within 1.5 eV of the Fermi level it is lowest (0.47) at +0.50 eV."]}, "run_times": {"this_property": ["Our DFT code, r²SCAN single point with density of states (6 atoms, 810 k-points, 4,608-point k-mesh for the density of states): 20 s on 16 vCPUs (AMD EPYC)."]}}